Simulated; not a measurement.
{"formula": "CsNiThSe3", "space_group": "P-1", "property": "a calculation that gave no result", "of": {"calculation": "a fit to the energies of spin orders", "settings": {"transition": "Néel"}}, "method": {"name": "a fit to the energies of spin orders, for the crystal as relaxed in r²SCAN+rVV10", "program": "The DFT code for the ground state"}, "notes": ["The remaining notes are on the crystal's structure and ground state.", "r²SCAN's large moments can open a gap in a chalcogenide or pnictide of Fe, Co or Ni that is really a metal, as FeSe is, though a real gap may also be over twice as wide.", "r²SCAN+rVV10 can choose the wrong magnetic order, or give one to a crystal that really has none."], "caution": "Some of these results are doubtful; see the notes after them.", "structure": {"cell": {"a": 4.176, "b": 9.775, "c": 9.903, "alpha": 68.09, "beta": 89.89, "gamma": 89.2}, "sites": [["Cs", "2i", 0.239, 0.2867, 0.2476], ["Ni", "2i", 0.1935, 0.4234, 0.5854], ["Th", "2i", 0.2549, 0.811, 0.1676], ["Se", "2i", 0.2406, 0.3841, 0.8493], ["Se", "2i", 0.2514, 0.9712, 0.8439], ["Se", "2i", 0.2826, 0.6854, 0.4741]], "relaxed_in": "r²SCAN+rVV10", "starting_structure": "a calculated one from the Alexandria database"}, "ground_state": {"method": "r²SCAN+rVV10", "program": "dft", "energy_above_hull_meV_per_atom": 48, "magnetic_order": "antiferromagnetic"}, "notes_on_the_results": {"notes": ["Those differ slightly, which adds to the error of any difference between the runs, and can by itself fail a check.", "The calculation in r²SCAN+rVV10 gave no ordering temperature. The couplings were to be fitted to the energies of collinear orders. 15 runs were made, in cells of up to 48 atoms, of which 5 are left out, for moments that changed their sizes or directions. The k-meshes have 18 to 36 points. That leaves too few to fix the couplings, so there are no values. Spins that turn over or change size with their order don't follow a Heisenberg model.", "The remaining notes are on the crystal's structure and ground state.", "The crystal's relaxation began in space group P2_1/m with 12 atoms in the primitive cell, and didn't keep that symmetry."]}, "run_times": {"this_calculation": ["r²SCAN+rVV10 single point, 15 runs (spin-polarised): from 29 s to 2.2 min (both of those: 48 atoms, 18 k-points) on 16 vCPUs, summing to 20 min.", "r²SCAN+rVV10 single point, 5 runs (spin-polarised): from 86 s (24 atoms, 36 k-points) to 9.2 min (48 atoms, 18 k-points) on 16 vCPUs (Intel Xeon), summing to 26 min.", "r²SCAN+rVV10 single point (48 atoms, 18 k-points, spin-polarised): 15 min on 32 vCPUs (Intel Xeon).", "r²SCAN+rVV10 single point, with its SCF unconverged (48 atoms, 18 k-points, spin-polarised): 25 min on 16 vCPUs (Intel Xeon).", "Together these used 27 vCPU-hours."]}}